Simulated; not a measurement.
{"formula": "EuAu2(SO4)4", "space_group": "C2/m", "property": "electric field gradients and quadrupole couplings", "method": {"name": "r²SCAN", "program": "dft", "known_error": "These runs use the DFT code's usual PAW data, as the ground state did."}, "notes": ["The gradients are for atoms at rest. Vzz is the tensor's principal value of largest size. A coupling is the size of eQVzz/h, for the isotope's tabulated quadrupole moment Q (Stone, IAEA, INDC(NDS)-0833, 2021). A site's number counts its element's sites in the structure's order.", "Spin–orbit coupling is left out, which can move the gradients at and beside Eu and Au. In our tests it moved some heavy elements' by next to nothing, and Bi's in Bi₂Se₃ by over half.", "The gradients are those of the magnetic state, whose order, uneven filling of the orbitals or slight distortion can give a site a gradient or an asymmetry that the structure's symmetry forbids. Where it makes a site's atoms differ, the largest is given. An NQR line leaves out the hyperfine field of that order, which would split it.", "The remaining notes are on the crystal's structure and ground state.", "r²SCAN can make the volume of a compound of divalent Eu 5% too small. It also binds trivalent Eu too weakly, by about 0.6 eV for each Eu atom beyond its usual error, in our test against measurement.", "r²SCAN can choose the wrong magnetic order in a metal."], "caution": "Some of these results are doubtful; see the notes after them.", "values": {"sites": {"Eu": {"Vzz_1e21_V_per_m2": null}, "Au1": {"Vzz_1e21_V_per_m2": 16.5, "asymmetry": 0.17, "Vzz_axis": "at 89° to its shortest bond (to O)", "isotope": "197Au", "quadrupole_coupling_size_MHz": 218, "highest_NQR_line_MHz": 110}, "Au2": {"Vzz_1e21_V_per_m2": 8.06, "asymmetry": 0.5, "Vzz_axis": "at 87° to its shortest bond (to O)", "isotope": "197Au", "quadrupole_coupling_size_MHz": 107, "highest_NQR_line_MHz": 55.5}, "S": {"Vzz_1e21_V_per_m2": 3.09, "asymmetry": 0.92, "isotope": "33S", "quadrupole_coupling_size_MHz": 5.18, "highest_NQR_line_MHz": 2.93}, "O1": {"Vzz_1e21_V_per_m2": 14.9, "asymmetry": 0.92, "isotope": "17O", "quadrupole_coupling_size_MHz": 9.25, "highest_NQR_line_MHz": 2.48}, "O2": {"Vzz_1e21_V_per_m2": 12.9, "asymmetry": 0.1, "isotope": "17O", "quadrupole_coupling_size_MHz": 8.01, "highest_NQR_line_MHz": 2.4}, "O3": {"Vzz_1e21_V_per_m2": 13.9, "asymmetry": 0.8, "isotope": "17O", "quadrupole_coupling_size_MHz": 8.58, "highest_NQR_line_MHz": 2.35}, "O4": {"Vzz_1e21_V_per_m2": 13.0, "asymmetry": 0.07, "isotope": "17O", "quadrupole_coupling_size_MHz": 8.06, "highest_NQR_line_MHz": 2.42}}}, "structure": {"cell": {"a": 9.102, "b": 8.991, "c": 8.703, "beta": 109.98}, "sites": [["Eu", "2a", 0, 0, 0], ["Au", "2c", 0, 0, 0.5], ["Au", "2d", 0, 0.5, 0.5], ["S", "8j", 0.1674, 0.2506, 0.7387], ["O", "8j", 0.022, 0.3493, 0.6755], ["O", "8j", 0.1411, 0.1603, 0.8647], ["O", "8j", 0.1753, 0.1563, 0.5987], ["O", "8j", 0.1923, 0.1592, 0.2083]], "relaxed_in": "r²SCAN", "starting_structure": "a guess, made by putting other elements into another crystal's structure, and relaxing or resizing it with learned potentials"}, "ground_state": {"method": "r²SCAN", "program": "dft", "energy_above_hull_meV_per_atom": 0, "magnetic_order": "ferromagnetic", "kind_of_order_is_decided_in_this_method": false}, "notes_on_the_results": {"notes": ["In 10²¹ V/m², Vzz comes out as +3.43 (asymmetry 0.20) at Eu. That isn't given as a value, since the f shell isn't half full, and this calculation can't be relied on for which of its orbitals are filled.", "By Löwdin's projections in the DFT code, Au1's d orbitals hold 9.17 electrons, and dxy + dx²−y² − (dxz + dyz)/2 − dz² is −0.57, with z along the axis of Vzz; Au2's d orbitals hold 8.99 electrons, and dxy + dx²−y² − (dxz + dyz)/2 − dz² is −0.73, with z along the axis of Vzz. These counts move charge from anions to cations, so they compare only between sites with like neighbours, and to about 0.03 electron. A positive imbalance makes Vzz more positive, but uneven p orbitals, which aren't counted, often outweigh it.", "The gradient at Au1 and Au2 is less sure than the known error says. Those of linear gold(I) were 11 to 38% too small, and those of square-planar gold(III) up to 1.9 mm/s off, most of all where the measured one is near zero.", "At S, O1, O2, O3 and O4, a coarser mesh of k-points may change the gradient by up to a quarter, or by 0.04 × 10²¹ V/m² where it is small.", "Where the asymmetry is near 1, Vzz's sign and axis say little.", "The remaining notes are on the crystal's structure and ground state.", "Its Eu has a moment of about 6 μB, which marks it as trivalent, or nearly so. The real trivalent ion has no moment in its ground state, since its orbital moment, which is left out here, cancels its spin. r²SCAN also puts its one empty majority-spin 4f level at or just above the Fermi level, which closes any real gap or makes it far too narrow.", "The magnetic order is undecided, since the lowest states are too close to rank with confidence.", "The ground state's Fermi level lies about 0.2 eV above a gap of about 0.4 eV, with 1 electron between them for every 23 atoms, and about 0.2 eV below a gap of about 0.3 eV, with 1 hole between them for every 23 atoms. r²SCAN puts europium's filled 4f states too high, which often closes a gap, and then makes its magnetic order unreliable. In that functional the crystal's electrons nearly fill whole bands, so the real one may well be a semiconductor.", "Spin–orbit coupling takes the ground state's density of states at the Fermi level from 0.31 to 0.53 per eV per atom. So large a change may come from a sharp peak, and is then unreliable."]}, "run_times": {"this_property": ["r²SCAN single point with electric field gradients (23 atoms, 600 k-points, spin-polarised): 2.6 min on 16 vCPUs (Intel Xeon).", "r²SCAN single point with electric field gradients on a coarser k-mesh as a check (23 atoms, 300 k-points, spin-polarised): 3.1 min on 16 vCPUs (Intel Xeon).", "r²SCAN single point (23 atoms, 300 k-points, spin-polarised): 3.1 min on 16 vCPUs (Intel Xeon).", "Together these used 2.3 vCPU-hours."]}}